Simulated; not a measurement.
{"formula": "Hf3ZrSi2", "space_group": "Fmm2", "property": "orbital make-up of the electronic states", "method": {"name": "r²SCAN, with Löwdin's projections of the states", "program": "our DFT code", "known_error": "In our tests on 61 crystals, our DFT code and VASP agreed within 0.05 eV on a centre and 1 point on a share nine times in ten, but another choice of orbitals often changes a share by 10 to 60% of itself, and typically moves a centre by 0.1 eV, or by 0.3 for an early metal's d and 0.7 for a metal's p."}, "notes": ["Our DFT code projects the states on free atoms' orbitals, made orthogonal by Löwdin's method, and our own script averages over energy, so counts and shares are approximate.", "A shell's centre is the mean energy of the middle 80% of its filled states, over all its element's atoms, and its marks are the means around their 10% and 90% points. Its count includes its share of the bonds, so a formally empty shell has one too.", "Energies are from the Fermi level, and states are counted down to −17 eV. A shell may have gaps between its marks, so its centre is a mean and needn't be a level. Weight in a distant band can pull a mark far out, and the centre too.", "Densities of states are of both spins, and are converged to about 5%, except beside narrow peaks and in dips. Those at the Fermi level are averaged over about 0.1 eV, so beside a steep edge they take in its tail.", "The rest of the states lies in shells that aren't named, such as most elements' outer s, or in no orbital, as between the atoms. Most metals' empty p shells aren't projected on, so their neighbours' counts and shares take in part of that weight.", "These states are calculated without spin–orbit coupling, which would split Hf 5d."], "values": {"filled_shells": {"Hf 5d": {"electrons_per_atom": 3.1, "centre_eV": -1.64, "lower_mark_eV": -5.1, "upper_mark_eV": -0.5}, "Zr 4d": {"electrons_per_atom": 3.1, "centre_eV": -1.61, "lower_mark_eV": -4.8, "upper_mark_eV": -0.5}, "Si 3p": {"electrons_per_atom": 3.0, "centre_eV": -3.19, "lower_mark_eV": -6.6, "upper_mark_eV": -1.1}}, "states_at_the_fermi_level_per_eV_per_atom": 0.4, "mean_states_per_eV_per_atom_in_ranges_from_the_fermi_level": {"−1.5 to 0 eV": 0.99, "−0.3 to 0 eV": 0.39, "0 to 0.3 eV": 0.33, "0 to 1.5 eV": 0.46}, "shares_at_the_fermi_level_percent": {"Hf 5d": 62, "Zr 4d": 20, "Si 3p": 7, "the rest": 10}, "states_at_the_fermi_level_per_eV_per_atom_of_its_element": {"Hf 5d": 0.5, "Zr 4d": 0.49, "Si 3p": 0.087}}, "structure": {"cell": {"a": 5.199, "b": 9.322, "c": 9.283}, "sites": [["Hf", "4a", 0, 0, 0], ["Hf", "8c", 0, 0.1572, 0.3436], ["Zr", "4a", 0, 0, 0.6869], ["Si", "8b", 0.25, 0.25, 0.0931]], "relaxed_in": "r²SCAN", "starting_structure": "a calculated one from the Open Quantum Materials Database"}, "ground_state": {"method": "r²SCAN", "program": "our DFT code", "energy_above_hull_meV_per_atom": 3, "magnetic_order": "none"}, "notes_on_the_results": {"notes": ["Within 1.5 eV of the Fermi level the density of states, per eV and atom and averaged over about 0.1 eV, is highest (1.52) at −0.85 eV. It stays above half of that from −1.63 to −0.38 eV, which reaches beyond those 1.5 eV. Within 1.5 eV of the Fermi level it is lowest (0.25) at +0.30 eV."]}, "run_times": {"this_property": ["Our DFT code, r²SCAN single point with density of states (6 atoms, 9×9×9 k-mesh, 16×16×16 k-mesh for the density of states): 49 s on 16 vCPUs (AMD EPYC)."]}}